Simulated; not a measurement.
{"formula": "C5H5Cl2CuNO", "space_group": "P2_1/c", "property": "magnetic ordering temperature, exchange couplings and magnons", "method": {"name": "r²SCAN+rVV10 fit to collinear orders' energies, with a classical Monte Carlo", "program": "The DFT code and UppASD 6.0.2", "known_error": "Our tests had too few crystals with such spins to give its error."}, "notes": ["The couplings are from the energies of collinear orders, with the relaxed crystal held. 11 runs were made, in cells of up to 120 atoms. The k-meshes have 6 to 12 points.", "The magnons are from linear spin-wave theory without anisotropy.", "This fit gave KCuF₃ five times its measured temperature, so with spins on Cu its temperatures may be far too high.", "The Curie–Weiss temperature is much rougher than an ordering temperature, and can have the wrong sign where couplings compete.", "A coupling's neighbours are the number of such pairs that an atom of its first site has, on average.", "With the same couplings, quantum spins S would have mean-field and Curie–Weiss temperatures (S + 1)/S times as large as these classical ones.", "The remaining notes are on the crystal's structure and ground state.", "Without a U, the gap in r²SCAN+rVV10 of a compound with moments on an open d shell can be several times too narrow.", "r²SCAN+rVV10 can choose the wrong magnetic order, or give one to a crystal that really has none."], "values": {"neel_temperature_K": 12, "mean_field_temperature_K": 154, "curie_weiss_temperature_K": -146, "model_keeps_the_order": true, "magnon_bandwidth_meV": 39, "fastest_magnon_speed_km_per_s": 16, "slowest_magnon_speed_km_per_s": 6.9, "mean_spins_with_what_they_induce_μB": {"Cu": 1.0}, "chief_couplings": [{"pair": "Cu–Cu", "distance_Å": 3.25, "neighbours": 1, "spins": "opposed", "J_meV": -37.5}, {"pair": "Cu–Cu", "distance_Å": 3.57, "neighbours": 1, "spins": "parallel", "J_meV": 1.1}, {"pair": "Cu–Cu", "distance_Å": 5.84, "neighbours": 2, "spins": "opposed", "J_meV": -0.18}, {"pair": "Cu–Cu", "distance_Å": 7.56, "neighbours": 2, "spins": "opposed", "J_meV": -0.5}]}, "structure": {"cell": {"a": 5.843, "b": 13.492, "c": 9.562, "beta": 106.51}, "sites": [["N", "4e", 0.0755, 0.1808, 0.4633], ["H", "4e", 0.0836, 0.5899, 0.4818], ["H", "4e", 0.1534, 0.7339, 0.9245], ["H", "4e", 0.208, 0.0543, 0.8731], ["H", "4e", 0.2926, 0.13, 0.3427], ["H", "4e", 0.3989, 0.1979, 0.7843], ["Cu", "4e", 0.2758, 0.5211, 0.0907], ["C", "4e", 0.0085, 0.1484, 0.9788], ["C", "4e", 0.0348, 0.7554, 0.9879], ["C", "4e", 0.1675, 0.1296, 0.8979], ["C", "4e", 0.2232, 0.1958, 0.3805], ["C", "4e", 0.2751, 0.2087, 0.8485], ["O", "4e", 0.0323, 0.0873, 0.4967], ["Cl", "4e", 0.3701, 0.618, 0.2862], ["Cl", "4e", 0.3978, 0.5729, 0.8541]], "relaxed_in": "r²SCAN+rVV10", "starting_structure": "a measured one from the Crystallography Open Database"}, "ground_state": {"method": "r²SCAN+rVV10", "program": "dft", "energy_above_hull_meV_per_atom": 332, "magnetic_order": "antiferromagnetic"}, "notes_on_the_results": {"notes": ["They are fitted to E = −Σ J e·e over pairs of unit vectors, so a positive J favours parallel spins. There are 5 couplings, out to 7.6 Å, which take in those of longer bonds. Of the couplings, 1 is too small to tell from none, and taken as none. The fit misses the energies by 0.06 meV per spin, where those energies span 40 meV per spin.", "All of one atom's couplings add up to: Cu +39.9 meV. In such a sum each counts as positive where it favours this order. In the model, parallel spins lie 39 meV per spin above this order, with the structure held.", "In the model this order is stable against every small turn, so no spiral, canting or other order lies lower."]}, "run_times": {"this_property": ["r²SCAN+rVV10 single point, 11 runs (spin-polarised): from 17 s (60 atoms, 12 k-points) to 40 s (120 atoms, 8 k-points) on 16 vCPUs (AMD EPYC), summing to 5.1 min.", "UppASD, classical Heisenberg Monte Carlo temperature scan with the model's ground state and spin waves (8 spins and 24 couplings per cell, supercells of some thousands of spins): 19 s on 16 vCPUs (AMD EPYC).", "Together these used 87 vCPU-minutes."]}}